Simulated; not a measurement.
{"formula": "LaCrWO6", "space_group": "P-31c", "property": "dielectric response", "method": {"name": "r²SCAN+U (U = 1 eV on Cr and 3 eV on W) finite displacements for the vibrations and the Born charges, by forces and Berry phases, and HSE06 perturbation theory for the electronic permittivity, at 0 K, in its magnetic order", "program": "dft", "known_error": "In our tests of this method on magnetic insulators in which HSE06 gave a value, most of them with a U, the electronic permittivity was typically 5% from the measured one (12 crystals, whose mean errors reached 10%), and the static one typically 7% (15, many measured at room temperature, whose mean errors reached 21%)."}, "notes": ["Perturbation theory here doesn't take r²SCAN with spin, so the electronic permittivity is HSE06's, on the same structure.", "The indices and the reflectance, at normal incidence, hold well below the gap and above the vibrations, and the polarisability is by Clausius and Mossotti's relation. A single permittivity is a mean over directions, and the single index and the reflectance follow from the mean electronic permittivity. The principal indices are listed lowest first, and the birefringence is their spread.", "Tensors have x along a and y in the plane of a and b, and a Born tensor is that of the atom at its site's listed position, with a row for each direction of the field.", "The listed frequencies are harmonic, at Γ and transverse, with each degenerate set given once. Stability away from Γ wasn't calculated.", "The values leave out spin–orbit coupling.", "The remaining notes are on the crystal's structure and ground state.", "In our tests on oxides, the gap in r²SCAN with a U missed measured ones by 0.5 eV on average, and was about as often too wide as too narrow.", "With spin–orbit coupling a gap in r²SCAN+U is usually too narrow, so it needn't be nearer the real one than the gap without.", "r²SCAN+U can choose the wrong magnetic order, or give one to a crystal that really has none."], "caution": "The crystal's structure or ground state is in some doubt; see the notes after the results.", "structure": {"cell": {"a": 5.161, "c": 10.346}, "sites": [["La", "2b", 0, 0, 0], ["Cr", "2c", "1/3", "2/3", 0.25], ["W", "2d", "2/3", "1/3", 0.25], ["O", "12i", 0.0091, 0.378, 0.6458]], "relaxed_in": "r²SCAN+U (U = 1 eV on Cr and 3 eV on W)", "starting_structure": "a calculated one from the Open Quantum Materials Database"}, "values": {"static_permittivity": 27.7, "electronic_permittivity": 4.33, "ionic_permittivity": 23.4, "refractive_index": 2.08, "principal_refractive_indices": [1.965, 2.135, 2.135], "birefringence": 0.17, "reflectance_below_the_gap": 0.123, "electronic_polarisability_Å3_per_formula_unit": 15.0, "static_permittivity_tensor": [[26.4, 0, 0], [0, 26.4, 0], [0, 0, 30.2]], "electronic_permittivity_tensor": [[4.56, 0, 0], [0, 4.56, 0], [0, 0, 3.86]], "born_charges_e": [{"site": "La", "mean": 4.77, "tensor": [[4.33, -0.43, 0], [0.43, 4.33, 0], [0, 0, 5.66]]}, {"site": "Cr", "mean": 3.06, "tensor": [[3.79, 0, 0], [0, 3.79, 0], [0, 0, 1.61]]}, {"site": "W", "mean": 7.29, "tensor": [[8.06, 0, 0], [0, 8.06, 0], [0, 0, 5.74]]}, {"site": "O", "mean": -2.52, "tensor": [[-2.68, -0.8, -0.03], [-0.66, -2.71, -1.26], [0.06, -1.21, -2.17]]}], "infrared_active_frequencies_cm-1": [83, 96, 114, 164, 176, 257, 275, 343, 430, 490, 491, 545, 562, 585], "permittivity_that_each_adds": [2.96, 7.18, 4.81, 0.09, 0.35, 0.51, 2.42, 0.02, 3.13, 0.57, 0.36, 0.64, 0.21, 0.1], "other_optical_frequencies_cm-1": [77, 109, 181, 182, 207, 286, 295, 296, 329, 355, 449, 494, 505, 576, 609, 610, 610, 723, 800, 802], "highest_polar_longitudinal_frequency_cm-1": 743}, "ground_state": {"method": "r²SCAN+U", "program": "dft", "energy_above_hull_meV_per_atom": 23, "magnetic_order": "ferromagnetic", "kind_of_order_is_decided_in_this_method": false}, "notes_on_the_results": {"notes": ["Of the 23.4 that the ions add to the mean permittivity, 7.18 comes from the vibration at 96 cm⁻¹ (kinetic energy 43% La, 40% O and 17% Cr), 4.81 from that at 114 cm⁻¹ (70% La, 15% W and 12% O) and 3.13 from that at 430 cm⁻¹ (73% O and 26% Cr). The lowest vibration that adds 0.1 or more is at 83 cm⁻¹ (95% La), and adds 2.96. The polar vibrations' mean frequency, weighted by what each adds and taken over inverse squares, is 119 cm⁻¹.", "The lowest optical vibration's kinetic energy is 57% W, 28% O and 15% Cr, and the highest one's 100% O.", "The structure's symmetry forbids piezoelectricity.", "For comparison, the crystal was relaxed again and calculated wholly in PBEsol, with a U of 2.8 eV on Cr and 6.2 eV on W. Its volume there is 1.2% smaller. Its gap on the k-mesh is then 2.57 eV. That gives a mean electronic permittivity of 5.02 and a static one of 27.9, with the lowest vibration at 78 cm⁻¹. That relaxation, and any run in PBEsol with phonons or Berry phases, count in this record's times, but not in its values.", "The remaining notes are on the crystal's structure and ground state.", "The magnetic order is undecided, since the lowest states are too close to rank with confidence.", "The gap depends on the order: in r²SCAN+U and on the same k-points, another state, with opposed spins and no net moment, has a gap that is 0.09 eV wider."]}, "run_times": {"this_property": ["r²SCAN+U finite-difference Γ-point phonons with their ground state (18 atoms, 75 k-points, spin-polarised): 5.3 min on 16 vCPUs (Intel Xeon).", "r²SCAN+U single point with Berry-phase polarisation (18 atoms, 108 k-points, spin-polarised): 30 s on 4 vCPUs (Intel Xeon).", "r²SCAN+U single point with Berry-phase polarisation, 9 runs (18 atoms, 108 k-points, spin-polarised): 14 to 57 s each on 16 vCPUs, summing to 5.2 min.", "HSE06 single point (18 atoms, 32 k-points, spin-polarised): 59 s on 16 vCPUs (Intel Xeon).", "HSE06 DFPT permittivity and Born charges with their ground state (18 atoms, 32 k-points, further k-points of its own for the field's response, spin-polarised): 5.8 min on 32 vCPUs (Intel Xeon).", "PBEsol+U single point, 2 runs (18 atoms, spin-polarised): 15 s (48 k-points) and 36 s (196 k-points) on 4 vCPUs (Intel Xeon).", "PBEsol+U relaxation (18 atoms, 48 k-points, spin-polarised, 6 steps): 28 s on 4 vCPUs (Intel Xeon).", "PBEsol+U single point with band energies, 3 runs (18 atoms, 196 k-points, spin-polarised): from 14 s (bands at 33 k-points) to 19 s (bands at 27 k-points) on 16 vCPUs (Intel Xeon), summing to 49 s.", "PBEsol+U DFPT Γ-point phonons, permittivity and Born charges with their ground state (18 atoms, 75 k-points, further k-points of its own for the field's response, spin-polarised): 1.8 min on 16 vCPUs (Intel Xeon).", "Together these used 7.0 vCPU-hours."]}}